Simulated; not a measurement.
{"formula": "K2ZnSn2Se6", "space_group": "P4/ncc", "property": "the gap, split-off energies, and Rashba and valley splittings of an insulator", "method": {"name": "a study of the band edges with spin–orbit coupling, starting from the crystal as relaxed in r²SCAN+rVV10", "program": "dft", "settings": {"functional": "r2SCAN"}, "run_in": "r²SCAN with spin–orbit coupling", "as_run": ["The DFT code calculated the crystal again in r²SCAN with spin–orbit coupling, self-consistently and with no atom moved."], "in_general": "The DFT code finds the band edges self-consistently with spin–orbit coupling, on the ground state's structure. A Rashba or other linear coefficient is half the slope at which the spins' branches part, from where time reversal joins them. In r²SCAN, split-off energies lie typically 5% under the measurements in Carrier and Wei (arXiv:cond-mat/0403409). One giant Rashba splitting matches Sakano's photoemission (arXiv:1205.3005). The gaps are too narrow. The DFT code gives the levels and spins. Our own scripts take their differences and slopes, and take the crystal field out of a split-off energy by Hopfield's model."}, "notes": ["The DFT code calculated the crystal again in r²SCAN with spin–orbit coupling, self-consistently and with no atom moved.", "The crystal has an inversion, which with time reversal keeps every level twofold, so no band's spins are split."], "structure": {"origin_choice": 2, "cell": {"a": 8.144, "c": 19.582}, "sites": [["K", "4c", 0.25, 0.25, 0.0242], ["K", "4c", 0.25, 0.25, 0.324], ["Zn", "4b", 0.75, 0.25, 0], ["Sn", "8e", 0.75, 0.25, 0.1613], ["Se", "8f", 0.0838, 0.9162, 0.25], ["Se", "16g", 0.0701, 0.5924, 0.0806]], "relaxed_in": "r²SCAN+rVV10", "starting_structure": "a measured one from the Crystallography Open Database"}, "values": {"band_gap_with_spin–orbit_coupling_in_r²SCAN_in_eV": 1.85, "split-off_energy_of_the_valence_edge_in_r²SCAN_in_eV": null, "spin_splitting_at_the_valence_edge_in_r²SCAN_in_meV": 0, "linear_coefficient_of_the_valence_edge's_spin_splitting_in_r²SCAN_in_eV_Å": 0, "share_of_Rashba's_pattern_in_the_valence_edge's_spins_in_r²SCAN_in_%": 0, "share_of_the_valence_edge's_spins_on_one_axis_in_r²SCAN_in_%": null, "overall_share_of_the_valence_edge's_spins_on_one_axis_in_r²SCAN_in_%": null, "split-off_energy_of_the_conduction_edge_in_r²SCAN_in_eV": null, "spin_splitting_at_the_conduction_edge_in_r²SCAN_in_meV": 0, "linear_coefficient_of_the_conduction_edge's_spin_splitting_in_r²SCAN_in_eV_Å": 0, "share_of_Rashba's_pattern_in_the_conduction_edge's_spins_in_r²SCAN_in_%": 0, "share_of_the_conduction_edge's_spins_on_one_axis_in_r²SCAN_in_%": null, "overall_share_of_the_conduction_edge's_spins_on_one_axis_in_r²SCAN_in_%": null, "valley_splitting_of_the_valence_edge_in_r²SCAN_in_meV": 0}, "notes_on_the_results": {"notes": ["Band gap with the coupling: 1.85 eV, direct, at Γ, against 1.89 eV without it.", "Without the coupling, neither edge is a threefold level that lies clear of the other bands, so no split-off energy is given."]}, "run_times": {"this_calculation": ["r²SCAN single point (44 atoms, 8 k-points): 26 s on 4 vCPUs (AMD EPYC).", "r²SCAN single point (44 atoms, 32 k-points): 21 s on 16 vCPUs (Intel Xeon).", "r²SCAN single point with band energies, 2 runs (44 atoms, 8 k-points): 48 s (bands at 47 k-points) and 83 s (bands at 34 k-points) on 16 vCPUs (Intel Xeon).", "r²SCAN+SOC single point with band energies (44 atoms, 8 k-points, with a search for the band edges over many further k-points): 1.8 min on 16 vCPUs (AMD EPYC).", "Together these used 72 vCPU-minutes."]}}